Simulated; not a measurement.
{"formula": "Ti4Au3Al2", "space_group": "C2/m", "property": "magnetic moments under pressure", "method": {"name": "r²SCAN, from cells of slightly less and more volume with the shape and atoms relaxed, at 0 K", "program": "dft", "known_error": "In our tests of r²SCAN on three strongly magnetic metals, the net moment's fall with pressure was within 12% of the measured one in two of them, but three times too small in YFe₂, and in 29 crystals whose d ln m/d ln V was 1 or more, another meta-GGA found no magnetic order in half, and typically differed by a factor of two in the rest."}, "notes": ["The values leave out spin–orbit coupling.", "The remaining notes are on the crystal's structure and ground state.", "r²SCAN can give a metal moments that are too large, or that the real one lacks, and can choose the wrong order."], "values": {"log_moment_slope_with_log_volume": 4.52, "hydrostatic_bulk_modulus_GPa": 125}, "structure": {"cell": {"a": 9.96, "b": 4.404, "c": 6.99, "beta": 103.53}, "sites": [["Ti", "4i", 0.1117, 0, 0.6682], ["Ti", "4i", 0.3339, 0, 0.9983], ["Au", "2a", 0, 0, 0], ["Au", "4i", 0.4132, 0, 0.6266], ["Al", "4i", 0.2054, 0, 0.3022]], "relaxed_in": "r²SCAN", "starting_structure": "a calculated one from the Alexandria database"}, "ground_state": {"method": "r²SCAN", "program": "dft", "energy_above_hull_meV_per_atom": 87, "magnetic_order": "antiferromagnetic"}, "notes_on_the_results": {"notes": ["With 2% less and more volume (steps of 0.02 in ln V), and the shape and atoms relaxed, in the same magnetic order, the pressure changes by +2.64 and −2.37 GPa, which is a bulk modulus of 125 GPa. Each 1% of volume changes a by 0.27%, b by 0.28% and c by 0.40%, and the angles too.", "The integral of the spin density's size, which is 0.32 μB per atom, changes by −9.15% when squeezed and by +8.92% when stretched, so d ln m/d ln V is 4.52."]}, "run_times": {"this_property": ["r²SCAN relaxation in a fixed cell, 9 runs (18 atoms, 288 k-points, spin-polarised): from 2.3 min (2 steps) to 4.3 min (4 steps) on 16 vCPUs (Intel Xeon), summing to 28 min."]}}